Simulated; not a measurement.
{"formula": "YFeO3", "space_group": "P6_3/mmc", "property": "magnetic ordering temperature, exchange couplings and magnons", "method": {"name": "r²SCAN linear response, with a classical Monte Carlo", "program": "The DFT code and UppASD 6.0.2"}, "notes": ["These values belong to the calculated collinear order, which may well not be the real one, and another order would have others.", "The spins are turned slightly, with all the electrons free to relax, and the energy is mapped on E = −Σ J e·e over pairs of unit vectors, so a positive J favours parallel spins.", "The response leaves out the U with which the crystal was relaxed.", "The model leaves out anisotropy, which can hold a collinear order against a small gain.", "The Curie–Weiss temperature is much rougher than an ordering temperature, and can have the wrong sign where couplings compete.", "A coupling's neighbours are the number of such pairs that an atom of its first site has, on average.", "With the same couplings, quantum spins S would have mean-field and Curie–Weiss temperatures (S + 1)/S times as large as these classical ones.", "An element's sites are numbered as they come in the structure.", "The remaining notes are on the crystal's structure and ground state.", "In our tests on oxides, the gap in r²SCAN with a U missed measured ones by 0.5 eV on average, and was about as often too wide as too narrow.", "r²SCAN+U can choose the wrong magnetic order, or give one to a crystal that really has none."], "caution": "Some of these results are doubtful; see the notes after them.", "values": {"neel_temperature_K": null, "mean_field_temperature_K": null, "curie_weiss_temperature_K": -979, "model_keeps_the_order": false, "magnon_bandwidth_meV": null, "mean_spins_with_what_they_induce_μB": {"Fe": 4.76}, "chief_couplings": [{"pair": "Fe–Fe", "distance_Å": 3.53, "neighbours": 4, "spins": "opposed", "J_meV": -44.1}, {"pair": "Fe–Fe", "distance_Å": 3.53, "neighbours": 2, "spins": "parallel", "J_meV": -30.5}, {"pair": "Fe–Fe", "distance_Å": 6.11, "neighbours": 4, "spins": "opposed", "J_meV": -1.6}, {"pair": "Fe–Fe", "distance_Å": 6.11, "neighbours": 2, "spins": "parallel", "J_meV": -0.2}, {"pair": "Fe–Fe", "distance_Å": 6.2, "neighbours": 6, "spins": "33% opposed", "J_meV": -0.27}, {"pair": "Fe–Fe", "distance_Å": 7.05, "neighbours": 4, "spins": "parallel", "J_meV": -1.1}, {"pair": "Fe–Fe", "distance_Å": 7.05, "neighbours": 2, "spins": "parallel", "J_meV": -0.6}]}, "structure": {"cell": {"a": 3.526, "c": 11.719}, "sites": [["Y", "2a", 0, 0, 0], ["Fe", "2c", "1/3", "2/3", 0.25], ["O", "2b", 0, 0, 0.25], ["O", "4f", "1/3", "2/3", 0.0856]], "relaxed_in": "r²SCAN+U (U = 2.5 eV on Fe)", "starting_structure": "a calculated one from the Materials Cloud three-dimensional crystals database, as copied in the data set Massive Atomic Diversity"}, "ground_state": {"method": "r²SCAN+U", "program": "dft", "energy_above_hull_meV_per_atom": 43, "magnetic_order": "antiferromagnetic"}, "notes_on_the_results": {"notes": ["In this calculation it is an insulator. The moment on O2 (0.13 μB) counts as induced, and not as a spin. Induced moments are by Hirshfeld's partitioning.", "All of one atom's couplings add up to: Fe +116 meV. In such a sum each counts as positive where it favours this order. The model fades them out between 7 and 14 Å, and each sum is of the faded ones, though the chief couplings are given whole. Pairs that the crystal's symmetry relates have different couplings in this order, which no Heisenberg model on a rigid lattice would give. One cause may be that the order strains the cell, so that the pairs' lengths differ from those listed by up to 0.02 Å. The couplings are therefore averaged, and then add up to: Fe +76.7 meV. In the model, parallel spins lie 165 meV per spin above this order, with the structure held.", "Cooled in UppASD, the model ends in a spiral or canted state, 19 meV per spin below this order. That gain is 33.2% of the cooled state's energy. In that state the Fe–Fe pairs at 3.53 Å that are parallel in this order have a mean cosine of −0.50, and the Fe–Fe pairs at 3.53 Å that are opposed in this order have a mean cosine of −0.50. That is for the averaged couplings. With those that were calculated, a small turn lowers this order's energy.", "In a classical Monte Carlo (UppASD) the cooled state orders at 135 K, against 444 K in mean field. Since that state isn't the collinear order that was calculated, neither of its temperatures is given as a value. Couplings from small turns may not hold so far from the calculated order, so they suggest only that turning some spins would lower it. In one direction its order has next to no stiffness, since its layers or chains are hardly coupled or since couplings cancel, and a lone layer or chain of such spins never quite orders. So the Monte Carlo's figure is only an estimate: the temperature at which the order spreads across the finite sample that was simulated, or across one of its layers. Whether and where the real crystal orders would depend on its anisotropy and on quantum fluctuations, which are left out.", "The response is on a k-mesh of 96 points, with a smearing of 0.05 eV.", "For Cr, Mn, Fe and Ni, r²SCAN's couplings are usually too strong (judging by Alaei et al., arXiv:2504.15764). Classical spins order too low, which partly hides that in the temperature.", "The remaining notes are on the crystal's structure and ground state.", "The crystal lies 43 meV per atom above another structure of this formula, a measured one (COD 2101386) in space group Pnma.", "A non-collinear magnetic order, of which none was calculated, is likely to be lower.", "In its magnetic order, a distortion shifts atoms by up to 0.03 Å, which is averaged out in the structure that is given."]}, "run_times": {"this_property": ["r²SCAN single point (20 atoms, 64 k-points, spin-polarised, light settings): 22 s on 4 vCPUs (AMD EPYC).", "r²SCAN single point with exchange couplings (20 atoms, 96 k-points, spin-polarised): 2.5 min on 16 vCPUs (Intel Xeon).", "UppASD, classical Heisenberg Monte Carlo temperature scan with the model's ground state (4 spins and 376 couplings per cell, supercells of some thousands of spins): 11 min on 2 vCPUs (AMD EPYC).", "Together these used 64 vCPU-minutes."]}}